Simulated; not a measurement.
{"formula": "Rb6GeF12", "space_group": "R-3", "property": "band gap", "method": {"name": "HSE06, without phonons or spin–orbit coupling", "program": "dft", "known_error": "In our tests HSE06 and r²SCAN disagreed on which magnets are half-metals, as on Co₂MnSi and Co₂FeSi, and we have no test of one spin's gap against measurement."}, "notes": ["HSE06 exaggerates a metal's splitting of the spins, and can make a half-metal of one that really has no such gap, or no moments.", "The calculation keeps the crystal's symmetry, so it could miss a gap that needs orbitals or charges to order, or atoms to pair.", "The remaining notes are on the crystal's structure and ground state.", "r²SCAN can give a metal moments that are too large, or that the real one lacks, and can choose the wrong order."], "caution": "The crystal's structure or ground state is in some doubt; see the notes after the results.", "values": {"band_gap_eV": 0.0, "gap_of_one_spin_eV": 8.22, "sizes_of_the_largest_moments_within_atomic_spheres_μB": {"F": 0.34}}, "structure": {"cell": {"a": 11.367, "c": 10.805}, "sites": [["Rb", "18f", 0.0688, 0.4833, 0.325], ["Ge", "3a", 0, 0, 0], ["F", "18f", 0.0367, 0.1455, 0.9047], ["F", "18f", 0.0812, 0.26, 0.402]], "relaxed_in": "r²SCAN", "starting_structure": "a calculated one from the Alexandria database"}, "ground_state": {"method": "r²SCAN", "program": "dft", "energy_above_hull_meV_per_atom": 79, "band_gap_eV": 0.0, "magnetic_order": "ferromagnetic", "kind_of_order_is_decided_in_this_method": false}, "notes_on_the_results": {"notes": ["It is a half-metal in HSE06: the majority spin has a gap of 8.22 eV, with the Fermi level about 2.8 eV above the gap's lower edge.", "In r²SCAN it is a half-metal too.", "The remaining notes are on the crystal's structure and ground state.", "The magnetic order is undecided, since the lowest states are too close to rank with confidence.", "The ground state's Fermi level lies less than 0.1 eV above a gap of about 1.1 eV, with 1 electron between them for every 19 atoms, and less than 0.1 eV below a gap of about 5.2 eV, with 2 holes between them for every 19 atoms. The crystal's carriers and moments are those of holes in its anions' p bands. A functional without exact exchange spreads such holes too far, and so can a hybrid on the same symmetric structure. A real crystal would probably trap them, on single anions or in bonds between two, and not be a magnetic metal."]}, "run_times": {"this_property": ["HSE06 single point with band energies (19 atoms, 54 k-points, bands at 6 k-points, spin-polarised): 3.1 min on 16 vCPUs (Intel Xeon)."]}}